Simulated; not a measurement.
{"material": "amorphous La₅₀Zr₅₀ oxynitride with 30% N", "nominal_atomic_percent": {"La": 19.83, "N": 18.1, "O": 42.24, "Zr": 19.83}, "how_its_cells_were_made": "The learned potential PET-MAD-S 1.6 cooled 6 melts of about 100 atoms (starting temperature 4100 to 4400 K) at 90 to 98 K/ps, with its pressure corrected to DFT's, to 45% of their starting temperature, and then to 300 K in a few ps. VASP, in r²SCAN+rVV10 without spin, then relaxed each glass's atoms and volume at 0 K. Springs kept the hot anions from pairing. So fast a quench leaves more disorder than a real glass has, and the composition may really crystallise or unmix.", "cell": "Number 5 of 6. One cell's values scatter about the glass's.", "atoms_in_the_cell": {"La": 19, "N": 19, "O": 42, "Zr": 21}, "structure": {"method": "A learned potential's quench, last relaxed in r²SCAN+rVV10 by our DFT code.", "cubic_cell_side_angstrom": 11.586, "positions_angstrom": {"La": [[1.59, 6.86, 1.47], [2.89, 11.37, 3.6], [2.44, 1.94, 0.67], [3.31, 11.16, 7.29], [5.86, 8.51, 6.3], [5.19, 2.27, 4.51], [6.39, 9.69, 9.75], [0.1, 2.86, 8.1], [1.49, 3.15, 4.12], [0.09, 6.02, 6.09], [9.38, 8.67, 4.09], [8.62, 5.45, 8.53], [6.96, 5.41, 4.83], [2.74, 9.94, 0.16], [10.42, 8.54, 8.23], [2.67, 7.82, 8.76], [10.57, 3.71, 11.49], [0.24, 11.56, 9.77], [10.95, 0.11, 1.9]], "N": [[4.13, 6.84, 1.82], [10.54, 10.89, 7.74], [7.11, 11.04, 0.07], [4.87, 1.49, 7.34], [6.74, 3.86, 8.76], [2.45, 9.0, 2.87], [11.14, 1.72, 5.93], [4.9, 4.16, 6.26], [6.93, 8.1, 0.17], [5.03, 10.13, 1.89], [8.49, 4.73, 10.74], [7.87, 9.35, 7.74], [9.06, 1.91, 3.61], [10.99, 4.3, 4.27], [6.94, 2.17, 0.23], [9.42, 7.49, 10.33], [1.15, 0.07, 0.29], [6.28, 5.41, 0.78], [1.94, 4.31, 6.24]], "O": [[9.33, 7.58, 1.74], [4.34, 8.67, 10.52], [4.43, 3.56, 0.01], [8.73, 10.52, 2.55], [6.24, 3.82, 3.07], [1.61, 10.46, 5.68], [1.91, 9.99, 9.15], [3.05, 1.6, 5.25], [7.7, 3.35, 5.92], [11.38, 5.35, 1.32], [9.49, 1.85, 0.89], [11.59, 7.24, 3.49], [2.53, 4.53, 1.23], [6.85, 8.73, 3.62], [4.12, 6.76, 7.23], [2.09, 7.18, 5.39], [4.07, 1.51, 2.38], [2.48, 6.56, 10.8], [5.03, 6.86, 4.6], [11.4, 10.29, 3.8], [0.44, 8.63, 0.25], [6.64, 1.08, 2.82], [11.01, 8.45, 5.91], [8.76, 4.67, 1.99], [1.16, 1.36, 2.74], [3.5, 4.11, 8.75], [9.01, 6.38, 4.55], [9.28, 10.77, 5.33], [7.66, 0.75, 8.83], [5.0, 5.79, 10.02], [1.96, 1.48, 8.08], [1.21, 3.52, 10.45], [10.24, 1.94, 9.8], [7.21, 0.67, 5.9], [4.01, 0.37, 11.33], [9.89, 10.77, 11.12], [6.88, 6.29, 7.15], [4.75, 9.53, 7.98], [10.17, 4.32, 7.12], [4.36, 9.82, 4.93], [3.6, 4.4, 3.78], [0.5, 6.95, 8.19]], "Zr": [[5.54, 0.6, 0.99], [2.9, 4.65, 10.62], [3.29, 2.85, 7.17], [5.29, 5.23, 8.02], [8.15, 6.27, 0.48], [11.27, 11.24, 5.83], [3.48, 5.62, 5.49], [7.87, 2.78, 2.08], [4.51, 4.75, 1.93], [5.12, 7.12, 0.02], [9.74, 3.04, 5.29], [10.28, 5.67, 2.99], [6.7, 2.21, 7.5], [8.06, 0.28, 4.04], [1.16, 8.72, 4.46], [10.06, 8.72, 0.13], [8.43, 0.89, 10.88], [8.51, 11.13, 7.28], [4.49, 8.5, 3.24], [7.01, 9.55, 1.65], [6.41, 3.95, 10.83]]}}, "density": {"method": "The volume that VASP's r²SCAN+rVV10 gave after the learned potential's quench.", "known_error": "It was 4% from the measured density (root mean square) in 45 oxide glasses and dense films.", "g_per_cm3": 5.87}, "thermal_conductivity": {"method": "Calculated by the harmonic theory of Allen and Feldman, in r²SCAN+rVV10 without spin, by our plane-wave PAW DFT code. That relaxed the cell's atoms again at its volume, to 0.003 eV/Å, and found its force constants by perturbation theory, at 500 eV and Γ. They were interpolated to 4×4×4 wavevectors, with the long-ranged forces of the Born charges. A mode's diffusivity sums its couplings to the others by the heat flux, and we gave that sum's delta function a Gaussian's standard deviation of 0.94 meV, which is four spacings of the lower half of the modes. The modes have Bose–Einstein statistics, and the structure is frozen at every temperature. Anharmonicity, the long free paths of sound waves, any electrons' heat and a film's interfaces are left out.", "known_error": "It usually reads low, and it failed its check on films. For about 55 bulk oxide glasses at room temperature, it gave a median 0.8 of the measured value, and 0.65 to 1.1 for eight in ten. About a quarter of those were measured as diffusivities, which we multiplied by our own heat capacities. For 19 oxide and nitride films the median was 0.8 too, but that range was 0.5 to 1.6, and it predicted the changes between one laboratory's films no better than assuming none. In–Zn and In–Ga–Zn oxides read 0.45 to 0.75, and no oxide of Hf or Zr could be checked. Other temperatures are nearly unchecked, and the cold values can be much lower still, as Si₃N₄'s was at 100 K.", "cautions": ["Some of these results are doubtful; see the notes after them."], "at_300_k_w_per_m_k": 0.804, "along_x_y_and_z_at_300_k_w_per_m_k": [0.827, 0.833, 0.753], "by_temperature_w_per_m_k": {"100 K": 0.433, "150 K": 0.585, "200 K": 0.688, "250 K": 0.757, "300 K": 0.804, "400 K": 0.861, "500 K": 0.891, "600 K": 0.908}, "notes_on_the_results": {"cautions": ["In this cell, some interpolated modes away from Γ are imaginary, and are left out."]}}, "dielectric_response": {"method": "Perturbation theory in r²SCAN+rVV10 by our DFT code, on a shifted 2×2×2 mesh, with the ions' part from the harmonic modes at Γ. One soft mode can dominate that part in a cell.", "known_error": "These weren't themselves checked against measurements. In 356 oxide cells both constants were a median 2% above those of a method in VASP, whose static constant erred by about 25% against measured oxides. That one was 1.6 to 1.8 times too high for five of nine films with much La or Zr, and only 0.4 to 0.6 of the four highest measured constants, those of Nb₂O₅, SrTa₂O₆, LaLuO₃ and a bismuth borate.", "electronic_dielectric_constant": 5.35, "static_dielectric_constant": 27.9, "mean_born_charges_e": {"La": 4.21, "N": -3.33, "O": -2.75, "Zr": 4.71}}, "run_times": ["r²SCAN+rVV10 relaxation, perturbation theory with a field and Allen–Feldman sums in our DFT code (101 atoms): 705 s on 16 vCPUs (AMD EPYC)."]}